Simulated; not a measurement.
{"series": "Responses to fields and strains: GaN with n Be on cation sites and n Hf on cation sites, in a cell of 48 formula units, stress-free", "what_changes": "the number n", "about": "These values are gathered from the members' own records, and the series may have further members that aren't given here. A pair of members is compared in the methods that have both. The methods disagree on it if two put it in opposite orders, each by more than any stated margin, and it's otherwise too close to tell if one is within that margin. Signs are counted likewise. A percentage is null where the mean size is within the margin. Agreement between methods doesn't show that they're right.", "quantities": [{"quantity": "the wurtzite phase's static permittivity along c", "methods_and_checks": ["DFT, for one domain at 0 K, from structures that the learned potential PET-MAD proposed. Each functional has its own relaxations. Against measurements, the static permittivity of stress-free cells in r²SCAN+rVV10 had errors of +0 to +1% (2 values) in GaN."], "members": [{"member": "n = 0 (Ga48N48)", "r²SCAN+rVV10": 10.54, "r²SCAN": 10.63, "PBEsol": 11.19, "LDA": 10.7, "HSE06": 10.28}, {"member": "n = 2 (Ga44Be2Hf2N48)", "r²SCAN+rVV10": 10.95, "r²SCAN": 11.04, "PBEsol": 11.6, "LDA": 11.13, "HSE06": 10.72}, {"member": "n = 4 (Ga40Be4Hf4N48)", "r²SCAN+rVV10": 11.9, "r²SCAN": 11.99, "PBEsol": 12.55, "LDA": 12.1, "HSE06": 11.75}, {"member": "n = 6 (Ga36Be6Hf6N48)", "r²SCAN+rVV10": 13.54, "r²SCAN": 13.57, "PBEsol": 14.45, "LDA": 14.09, "HSE06": 13.53}, {"member": "n = 8 (Ga32Be8Hf8N48)", "r²SCAN+rVV10": 14.47, "r²SCAN": 14.49, "PBEsol": 15.42, "LDA": 15.04, "HSE06": 14.41}, {"member": "n = 12 (Ga24Be12Hf12N48)", "r²SCAN+rVV10": 18.32, "r²SCAN": 18.56, "PBEsol": 19.79, "LDA": 19.17, "HSE06": 18.13}], "agreement": {"margin": 0.05, "all methods": {"on_each_member's_sign": {"agree": 6, "disagree": 0}, "on_each_pair's_order": {"agree": 15, "disagree": 0}}, "r²SCAN against r²SCAN+rVV10": {"on_each_member's_sign": {"agree": 6, "disagree": 0}, "on_each_pair's_order": {"agree": 15, "disagree": 0}, "mean_difference": 0.0933, "mean_absolute_difference_as_percent_of_the_mean_size": 0.7, "mean_absolute_difference_in_changes_between_members_as_percent_of_their_mean_size": 2.5}, "PBEsol against r²SCAN+rVV10": {"on_each_member's_sign": {"agree": 6, "disagree": 0}, "on_each_pair's_order": {"agree": 15, "disagree": 0}, "mean_difference": 0.88, "mean_absolute_difference_as_percent_of_the_mean_size": 6.6, "mean_absolute_difference_in_changes_between_members_as_percent_of_their_mean_size": 10.3}, "LDA against r²SCAN+rVV10": {"on_each_member's_sign": {"agree": 6, "disagree": 0}, "on_each_pair's_order": {"agree": 15, "disagree": 0}, "mean_difference": 0.418, "mean_absolute_difference_as_percent_of_the_mean_size": 3.1, "mean_absolute_difference_in_changes_between_members_as_percent_of_their_mean_size": 9.7}, "HSE06 against r²SCAN+rVV10": {"on_each_member's_sign": {"agree": 6, "disagree": 0}, "on_each_pair's_order": {"agree": 15, "disagree": 0}, "mean_difference": -0.15, "mean_absolute_difference_as_percent_of_the_mean_size": 1.1, "mean_absolute_difference_in_changes_between_members_as_percent_of_their_mean_size": 3.5}}}, {"quantity": "the wurtzite phase's e33, in C/m²", "methods_and_checks": ["DFT, for one domain at 0 K, from structures that the learned potential PET-MAD proposed. Each functional has its own relaxations. This quantity wasn't checked against measurements in GaN."], "members": [{"member": "n = 0 (Ga48N48)", "r²SCAN+rVV10": 0.79, "r²SCAN": 0.73, "PBEsol": 0.75, "LDA": 0.81, "HSE06": 0.77}, {"member": "n = 2 (Ga44Be2Hf2N48)", "r²SCAN+rVV10": 0.84, "r²SCAN": 0.77, "PBEsol": 0.8, "LDA": 0.87, "HSE06": 0.83}, {"member": "n = 4 (Ga40Be4Hf4N48)", "r²SCAN+rVV10": 0.98, "r²SCAN": 0.9, "PBEsol": 0.94, "LDA": 1.02, "HSE06": 0.97}, {"member": "n = 6 (Ga36Be6Hf6N48)", "r²SCAN+rVV10": 1.77, "r²SCAN": 1.66, "PBEsol": 1.83, "LDA": 1.96, "HSE06": 1.8}, {"member": "n = 8 (Ga32Be8Hf8N48)", "r²SCAN+rVV10": 1.9, "r²SCAN": 1.8, "PBEsol": 1.96, "LDA": 2.07, "HSE06": 1.91}, {"member": "n = 12 (Ga24Be12Hf12N48)", "r²SCAN+rVV10": 1.78, "r²SCAN": 1.84, "PBEsol": 1.71, "LDA": 1.69, "HSE06": 1.88}], "agreement": {"margin": 0.015, "all methods": {"on_each_member's_sign": {"agree": 6, "disagree": 0}, "on_each_pair's_order": {"agree": 13, "disagree": 2}}, "r²SCAN against r²SCAN+rVV10": {"on_each_member's_sign": {"agree": 6, "disagree": 0}, "on_each_pair's_order": {"agree": 13, "disagree": 1, "too_close_to_tell": 1}, "mean_difference": -0.06, "mean_absolute_difference_as_percent_of_the_mean_size": 6.0, "mean_absolute_difference_in_changes_between_members_as_percent_of_their_mean_size": 10.7}, "PBEsol against r²SCAN+rVV10": {"on_each_member's_sign": {"agree": 6, "disagree": 0}, "on_each_pair's_order": {"agree": 14, "disagree": 0, "too_close_to_tell": 1}, "mean_difference": -0.0117, "mean_absolute_difference_as_percent_of_the_mean_size": 3.8, "mean_absolute_difference_in_changes_between_members_as_percent_of_their_mean_size": 10.4}, "LDA against r²SCAN+rVV10": {"on_each_member's_sign": {"agree": 6, "disagree": 0}, "on_each_pair's_order": {"agree": 14, "disagree": 0, "too_close_to_tell": 1}, "mean_difference": 0.06, "mean_absolute_difference_as_percent_of_the_mean_size": 6.7, "mean_absolute_difference_in_changes_between_members_as_percent_of_their_mean_size": 20.3}, "HSE06 against r²SCAN+rVV10": {"on_each_member's_sign": {"agree": 6, "disagree": 0}, "on_each_pair's_order": {"agree": 14, "disagree": 0, "too_close_to_tell": 1}, "mean_difference": 0.0167, "mean_absolute_difference_as_percent_of_the_mean_size": 2.2, "mean_absolute_difference_in_changes_between_members_as_percent_of_their_mean_size": 8.1}}}, {"quantity": "the wurtzite phase's d33 with its plane clamped, in pm/V", "methods_and_checks": ["DFT, for one domain at 0 K, from structures that the learned potential PET-MAD proposed. Each functional has its own relaxations. This quantity wasn't checked against measurements in GaN."], "members": [{"member": "n = 0 (Ga48N48)", "r²SCAN+rVV10": 1.96, "r²SCAN": 1.82, "PBEsol": 1.96, "LDA": 1.98, "HSE06": 1.92}, {"member": "n = 2 (Ga44Be2Hf2N48)", "r²SCAN+rVV10": 2.21, "r²SCAN": 2.06, "PBEsol": 2.23, "LDA": 2.26, "HSE06": 2.19}, {"member": "n = 4 (Ga40Be4Hf4N48)", "r²SCAN+rVV10": 2.81, "r²SCAN": 2.6, "PBEsol": 2.84, "LDA": 2.87, "HSE06": 2.81}, {"member": "n = 6 (Ga36Be6Hf6N48)", "r²SCAN+rVV10": 6.0, "r²SCAN": 5.71, "PBEsol": 6.69, "LDA": 6.71, "HSE06": 6.21}, {"member": "n = 8 (Ga32Be8Hf8N48)", "r²SCAN+rVV10": 6.66, "r²SCAN": 6.34, "PBEsol": 7.28, "LDA": 7.26, "HSE06": 6.78}, {"member": "n = 12 (Ga24Be12Hf12N48)", "r²SCAN+rVV10": 6.89, "r²SCAN": 7.27, "PBEsol": 7.08, "LDA": 6.55, "HSE06": 7.49}], "agreement": {"margin": 0.05, "all methods": {"on_each_member's_sign": {"agree": 6, "disagree": 0}, "on_each_pair's_order": {"agree": 13, "disagree": 2}}, "r²SCAN against r²SCAN+rVV10": {"on_each_member's_sign": {"agree": 6, "disagree": 0}, "on_each_pair's_order": {"agree": 15, "disagree": 0}, "mean_difference": -0.122, "mean_absolute_difference_as_percent_of_the_mean_size": 5.6, "mean_absolute_difference_in_changes_between_members_as_percent_of_their_mean_size": 9.7}, "PBEsol against r²SCAN+rVV10": {"on_each_member's_sign": {"agree": 6, "disagree": 0}, "on_each_pair's_order": {"agree": 14, "disagree": 1}, "mean_difference": 0.258, "mean_absolute_difference_as_percent_of_the_mean_size": 5.8, "mean_absolute_difference_in_changes_between_members_as_percent_of_their_mean_size": 13.1}, "LDA against r²SCAN+rVV10": {"on_each_member's_sign": {"agree": 6, "disagree": 0}, "on_each_pair's_order": {"agree": 13, "disagree": 2}, "mean_difference": 0.183, "mean_absolute_difference_as_percent_of_the_mean_size": 6.7, "mean_absolute_difference_in_changes_between_members_as_percent_of_their_mean_size": 17.0}, "HSE06 against r²SCAN+rVV10": {"on_each_member's_sign": {"agree": 6, "disagree": 0}, "on_each_pair's_order": {"agree": 15, "disagree": 0}, "mean_difference": 0.145, "mean_absolute_difference_as_percent_of_the_mean_size": 3.7, "mean_absolute_difference_in_changes_between_members_as_percent_of_their_mean_size": 9.7}}}, {"quantity": "the wurtzite phase's thickness coupling kt², in %", "methods_and_checks": ["DFT, for one domain at 0 K, from structures that the learned potential PET-MAD proposed. Each functional has its own relaxations. This quantity wasn't checked against measurements in GaN."], "members": [{"member": "n = 0 (Ga48N48)", "r²SCAN+rVV10": 1.6, "r²SCAN": 1.4, "PBEsol": 1.5, "LDA": 1.7, "HSE06": 1.6}, {"member": "n = 2 (Ga44Be2Hf2N48)", "r²SCAN+rVV10": 1.9, "r²SCAN": 1.6, "PBEsol": 1.7, "LDA": 1.9, "HSE06": 1.9}, {"member": "n = 4 (Ga40Be4Hf4N48)", "r²SCAN+rVV10": 2.6, "r²SCAN": 2.2, "PBEsol": 2.3, "LDA": 2.6, "HSE06": 2.6}, {"member": "n = 6 (Ga36Be6Hf6N48)", "r²SCAN+rVV10": 8.1, "r²SCAN": 7.3, "PBEsol": 8.7, "LDA": 9.5, "HSE06": 8.5}, {"member": "n = 8 (Ga32Be8Hf8N48)", "r²SCAN+rVV10": 9.0, "r²SCAN": 8.2, "PBEsol": 9.4, "LDA": 10.1, "HSE06": 9.2}, {"member": "n = 12 (Ga24Be12Hf12N48)", "r²SCAN+rVV10": 7.0, "r²SCAN": 7.5, "PBEsol": 6.5, "LDA": 6.1, "HSE06": 8.1}], "agreement": {"margin": 0.15, "all methods": {"on_each_member's_sign": {"agree": 6, "disagree": 0}, "on_each_pair's_order": {"agree": 14, "disagree": 1}}, "r²SCAN against r²SCAN+rVV10": {"on_each_member's_sign": {"agree": 6, "disagree": 0}, "on_each_pair's_order": {"agree": 14, "disagree": 1}, "mean_difference": -0.333, "mean_absolute_difference_as_percent_of_the_mean_size": 9.9, "mean_absolute_difference_in_changes_between_members_as_percent_of_their_mean_size": 14.0}, "PBEsol against r²SCAN+rVV10": {"on_each_member's_sign": {"agree": 6, "disagree": 0}, "on_each_pair's_order": {"agree": 15, "disagree": 0}, "mean_difference": -0.0167, "mean_absolute_difference_as_percent_of_the_mean_size": 7.0, "mean_absolute_difference_in_changes_between_members_as_percent_of_their_mean_size": 12.8}, "LDA against r²SCAN+rVV10": {"on_each_member's_sign": {"agree": 6, "disagree": 0}, "on_each_pair's_order": {"agree": 15, "disagree": 0}, "mean_difference": 0.283, "mean_absolute_difference_as_percent_of_the_mean_size": 11.6, "mean_absolute_difference_in_changes_between_members_as_percent_of_their_mean_size": 24.8}, "HSE06 against r²SCAN+rVV10": {"on_each_member's_sign": {"agree": 6, "disagree": 0}, "on_each_pair's_order": {"agree": 15, "disagree": 0}, "mean_difference": 0.283, "mean_absolute_difference_as_percent_of_the_mean_size": 5.6, "mean_absolute_difference_in_changes_between_members_as_percent_of_their_mean_size": 11.5}}}, {"quantity": "the wurtzite phase's C33, in GPa", "methods_and_checks": ["DFT, for one domain at 0 K, from structures that the learned potential PET-MAD proposed. Each functional has its own relaxations. Against measurements, the stiffness of stress-free cells in r²SCAN+rVV10 had errors of −2 to +5% (5 values) in GaN."], "members": [{"member": "n = 0 (Ga48N48)", "r²SCAN+rVV10": 404.0, "r²SCAN": 399.0, "PBEsol": 382.0, "LDA": 409.0, "HSE06": 401.0}, {"member": "n = 2 (Ga44Be2Hf2N48)", "r²SCAN+rVV10": 380.0, "r²SCAN": 376.0, "PBEsol": 359.0, "LDA": 384.0, "HSE06": 377.0}, {"member": "n = 4 (Ga40Be4Hf4N48)", "r²SCAN+rVV10": 350.0, "r²SCAN": 346.0, "PBEsol": 332.0, "LDA": 354.0, "HSE06": 345.0}, {"member": "n = 6 (Ga36Be6Hf6N48)", "r²SCAN+rVV10": 294.0, "r²SCAN": 291.0, "PBEsol": 274.0, "LDA": 292.0, "HSE06": 290.0}, {"member": "n = 8 (Ga32Be8Hf8N48)", "r²SCAN+rVV10": 285.0, "r²SCAN": 283.0, "PBEsol": 268.0, "LDA": 285.0, "HSE06": 282.0}, {"member": "n = 12 (Ga24Be12Hf12N48)", "r²SCAN+rVV10": 258.0, "r²SCAN": 253.0, "PBEsol": 242.0, "LDA": 258.0, "HSE06": 251.0}], "agreement": {"margin": 1.5, "all methods": {"on_each_member's_sign": {"agree": 6, "disagree": 0}, "on_each_pair's_order": {"agree": 15, "disagree": 0}}, "r²SCAN against r²SCAN+rVV10": {"on_each_member's_sign": {"agree": 6, "disagree": 0}, "on_each_pair's_order": {"agree": 15, "disagree": 0}, "mean_difference": -3.83, "mean_absolute_difference_as_percent_of_the_mean_size": 1.2, "mean_absolute_difference_in_changes_between_members_as_percent_of_their_mean_size": 2.0}, "PBEsol against r²SCAN+rVV10": {"on_each_member's_sign": {"agree": 6, "disagree": 0}, "on_each_pair's_order": {"agree": 15, "disagree": 0}, "mean_difference": -19.0, "mean_absolute_difference_as_percent_of_the_mean_size": 5.8, "mean_absolute_difference_in_changes_between_members_as_percent_of_their_mean_size": 4.1}, "LDA against r²SCAN+rVV10": {"on_each_member's_sign": {"agree": 6, "disagree": 0}, "on_each_pair's_order": {"agree": 15, "disagree": 0}, "mean_difference": 1.83, "mean_absolute_difference_as_percent_of_the_mean_size": 0.8, "mean_absolute_difference_in_changes_between_members_as_percent_of_their_mean_size": 4.8}, "HSE06 against r²SCAN+rVV10": {"on_each_member's_sign": {"agree": 6, "disagree": 0}, "on_each_pair's_order": {"agree": 15, "disagree": 0}, "mean_difference": -4.17, "mean_absolute_difference_as_percent_of_the_mean_size": 1.3, "mean_absolute_difference_in_changes_between_members_as_percent_of_their_mean_size": 2.5}}}]}